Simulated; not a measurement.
{"material": "amorphous La₀.₆Ta₀.₄O₁.₉ on monolayer MoS₂", "family": "amorphous insulators on monolayer channels", "design": {"channel": "MoS2", "host": "La", "guest": "Ta", "share": 0.4, "nitrogen": 0}, "what": "one periodic stack of amorphous La₀.₆Ta₀.₄O₁.₉ and monolayer MoS₂, with two interfaces", "formula": "La22Mo12Ta14H8O72S24", "method": "A stack is periodic, with one perfect trigonal prismatic sheet of 12 formula units between the two faces of a film of the insulator. The film was melted and quenched alone by the learned potential PET-MAD, with every mass set to 25 u, and four hydrogens on each face, which extra anions balance (two H₂O in an oxide). Restraints kept it within 21 Å, the anions apart, and each hydrogen on an anion near its face. That potential, with D3's dispersion, laid the sheet on the film and set the stack's height. Then r²SCAN+rVV10 relaxed its atoms for up to about eight steps at Γ, and r²SCAN at one other k-point lined up the sheet and the film's middle by the potentials at their atoms. The insulator's edges are medians over 6 cells of the glass alone, which PET-MAD quenched and r²SCAN relaxed. They are from PBE0 with 1/ε∞ of exact exchange, in one snapshot of PET-MAD's zero-point and 300 K vibrations. The sheet is cut from the 2H crystal, as r²SCAN+rVV10 relaxes that. Its edges are the free sheet's in HSE06, each moved as spin–orbit coupling moves r²SCAN's. The code is our DFT code, but for the crystal, the spin–orbit shifts and the glass's ε∞, which are VASP's.", "check_against_measurements": {"summary": "This method failed its check, against 20 barriers for holes by photoemission on MoS₂ and WS₂ of one or more layers. A change of insulator was 1.31 eV off (root mean square), where 0.5 was allowed and predicting no change gives 1.28. The values were 1.0 eV off, and the worst, one each of TiO₂ and ZnO, 2.5 eV. Three changes of channel on silica were 0.95 eV off, against 0.57. Six conduction edges by internal photoemission were from 0.4 eV too low to 1.4 eV too high. These figures are from before hydrogen was tethered to the anions in the melt. The channel's gap, which the barrier for electrons subtracts, is unchecked, as are the density, the permittivity and the bonds.", "properties": {}}, "caveats": ["The barriers rest on the dipoles of the film's faces, which the potential and the assumed amount of hydrogen set, and the standard errors leave that out. The potential feels no long-range field, and nothing keeps a film unpolarised. So a stack's barriers are for the film's middle, between faces whose own can differ by 2 eV. An insulator that is grown on a sheet may meet it quite differently, and its screening of the sheet's gap isn't included.", "A stack has a gap if r²SCAN gives it over 0.3 eV at its one k-point. The others are averaged in, and the mean is unsound if they are the majority.", "By our own rule, a cell is partly crystallised if its cations' strongest Bragg peak is over half a perfect crystal's. Glassy ones have 0.15 to 0.4 of it, and some lie between.", "The hybrid's gaps of these glasses can miss those of real films by about 2 eV either way. Silica's is 9.9 eV against a measured 8.9 (Afanas'ev and Stesmans, 2000).", "The quick quench leaves defects in some films, such as molecules of water, or silicon with under four anions."], "this_stack": {"electron_barrier_ev": 3.215, "hole_barrier_ev": 0.57, "r2scan_gap_at_one_k_point_ev": 1.69}, "mean_of_all_stacks": {"electron_barrier_ev": 3.2, "hole_barrier_ev": 0.585, "percent_with_a_gap": 100.0}, "partly_crystallised": false, "strongest_bragg_peak_of_the_cations": 0.34, "closest_pair_across_without_hydrogen": {"atoms": "S–O", "angstrom": 2.83}, "hydrogens_on_no_anion": 0, "oxygens_with_two_or_more_hydrogens": 1, "quench_ps": 15.0, "structure_from_learned_potential": {"lattice_angstrom": [[11.0, 0.0, 0.0], [-5.5, 9.526, 0.0], [0.0, 0.0, 24.702]], "sites_fractional": [["Mo", 0.1653, 0.6637, 0.0542], ["S", 0.8318, 0.3312, 0.9912], ["S", 0.8322, 0.3316, 0.1167], ["Mo", 0.3326, 0.9972, 0.0536], ["S", 0.9984, 0.6651, 0.9915], ["S", 0.9978, 0.6632, 0.1175], ["Mo", 0.1653, 0.1643, 0.0542], ["S", 0.8328, 0.8321, 0.9947], ["S", 0.8318, 0.831, 0.1185], ["Mo", 0.3316, 0.4967, 0.0539], ["S", 0.997, 0.1621, 0.9915], ["S", 0.9992, 0.1654, 0.1175], ["Mo", 0.498, 0.8303, 0.0543], ["S", 0.1649, 0.4968, 0.991], ["S", 0.1649, 0.4954, 0.1167], ["Mo", 0.4987, 0.3307, 0.0537], ["S", 0.1639, 0.996, 0.9914], ["S", 0.1676, 0.9989, 0.1172], ["Mo", 0.6645, 0.6629, 0.0554], ["S", 0.3321, 0.3313, 0.9913], ["S", 0.3326, 0.3313, 0.1169], ["Mo", 0.8315, 0.9981, 0.0556], ["S", 0.4995, 0.6644, 0.9915], ["S", 0.4966, 0.6634, 0.1173], ["Mo", 0.6645, 0.1636, 0.0538], ["S", 0.3325, 0.83, 0.9911], ["S", 0.3325, 0.8321, 0.1171], ["Mo", 0.8315, 0.4974, 0.0541], ["S", 0.4985, 0.164, 0.9905], ["S", 0.4975, 0.1642, 0.1161], ["Mo", 0.9994, 0.8307, 0.0555], ["S", 0.666, 0.4986, 0.9914], ["S", 0.6643, 0.4955, 0.1175], ["Mo", 0.998, 0.3301, 0.0538], ["S", 0.6655, 0.9958, 0.9914], ["S", 0.6634, 0.9972, 0.1176], ["O", 0.7795, 0.6653, 0.2567], ["La", 0.6196, 0.8166, 0.8488], ["O", 0.6833, 0.0267, 0.7074], ["O", 0.3993, 0.3055, 0.267], ["O", 0.0643, 0.6165, 0.4414], ["O", 0.9162, 0.6937, 0.623], ["O", 0.2796, 0.7111, 0.6663], ["O", 0.731, 0.4075, 0.6629], ["La", 0.5351, 0.9835, 0.4013], ["O", 0.7156, 0.7705, 0.6522], ["La", 0.7419, 0.2111, 0.6433], ["Ta", 0.9703, 0.175, 0.5235], ["Ta", 0.5761, 0.0356, 0.7677], ["O", 0.8556, 0.059, 0.4686], ["O", 0.1503, 0.8899, 0.6615], ["La", 0.8326, 0.4694, 0.3942], ["O", 0.8105, 0.6636, 0.3753], ["O", 0.5188, 0.6002, 0.2747], ["O", 0.1877, 0.4141, 0.569], ["O", 0.6061, 0.9529, 0.5975], ["O", 0.6683, 0.3268, 0.3292], ["O", 0.2239, 0.207, 0.6394], ["O", 0.1254, 0.1459, 0.5206], ["O", 0.9339, 0.2343, 0.6992], ["Ta", 0.3625, 0.5296, 0.5367], ["O", 0.5465, 0.1425, 0.2356], ["O", 0.6093, 0.8136, 0.3971], ["O", 0.3048, 0.6539, 0.5066], ["O", 0.674, 0.5517, 0.7403], ["O", 0.3139, 0.0719, 0.5662], ["La", 0.3919, 0.9018, 0.5542], ["La", 0.8117, 0.829, 0.4349], ["O", 0.2786, 0.5082, 0.7381], ["O", 0.2168, 0.5753, 0.8452], ["O", 0.5436, 0.2722, 0.4535], ["O", 0.4563, 0.1791, 0.6663], ["La", 0.2497, 0.7386, 0.7724], ["O", 0.5013, 0.6678, 0.5816], ["O", 0.0696, 0.1544, 0.3936], ["O", 0.5811, 0.053, 0.4974], ["O", 0.785, 0.2522, 0.4375], ["Ta", 0.8807, 0.0672, 0.7453], ["O", 0.801, 0.4607, 0.5053], ["O", 0.4979, 0.8222, 0.7672], ["O", 0.159, 0.312, 0.2654], ["La", 0.2355, 0.0724, 0.7251], ["O", 0.1651, 0.6425, 0.2243], ["O", 0.8106, 0.7816, 0.8776], ["O", 0.5012, 0.5993, 0.8152], ["La", 0.2711, 0.8174, 0.2944], ["La", 0.2902, 0.4025, 0.8193], ["O", 0.8022, 0.1895, 0.2368], ["O", 0.0183, 0.4937, 0.6267], ["O", 0.039, 0.6484, 0.7224], ["La", 0.708, 0.5347, 0.5874], ["O", 0.1512, 0.751, 0.5693], ["O", 0.9879, 0.6096, 0.3166], ["O", 0.7467, 0.0678, 0.8075], ["O", 0.3101, 0.9609, 0.4649], ["Ta", 0.3443, 0.4467, 0.2946], ["La", 0.0263, 0.4276, 0.2678], ["O", 0.3729, 0.4778, 0.4646], ["O", 0.3628, 0.0775, 0.3327], ["La", 0.0335, 0.5152, 0.5314], ["Ta", 0.5039, 0.2211, 0.2906], ["Ta", 0.1484, 0.819, 0.433], ["O", 0.7931, 0.8713, 0.7758], ["Ta", 0.6983, 0.8499, 0.5895], ["O", 0.9729, 0.0015, 0.6991], ["O", 0.5075, 0.4321, 0.6507], ["O", 0.8656, 0.258, 0.5551], ["O", 0.787, 0.0815, 0.3575], ["O", 0.7439, 0.7645, 0.5312], ["O", 0.042, 0.155, 0.792], ["La", 0.2443, 0.5545, 0.4081], ["O", 0.0868, 0.8767, 0.266], ["La", 0.061, 0.9244, 0.576], ["O", 0.0022, 0.3784, 0.3637], ["Ta", 0.3895, 0.2412, 0.6068], ["La", 0.1352, 0.0908, 0.3115], ["O", 0.2627, 0.5664, 0.3112], ["O", 0.8855, 0.0201, 0.5798], ["O", 0.4038, 0.3121, 0.7528], ["La", 0.1469, 0.39, 0.6661], ["O", 0.3827, 0.9798, 0.7518], ["Ta", 0.9267, 0.2047, 0.4021], ["O", 0.5985, 0.2662, 0.5706], ["La", 0.5211, 0.6493, 0.7208], ["La", 0.6562, 0.84, 0.3037], ["O", 0.4245, 0.3792, 0.5481], ["Ta", 0.9273, 0.7477, 0.308], ["La", 0.0271, 0.9802, 0.8537], ["O", 0.3338, 0.3851, 0.3644], ["O", 0.8973, 0.9077, 0.3246], ["O", 0.2941, 0.7855, 0.3888], ["O", 0.5038, 0.9135, 0.3102], ["Ta", 0.6646, 0.2525, 0.5], ["Ta", 0.1056, 0.6906, 0.649], ["O", 0.0176, 0.8338, 0.48], ["O", 0.6281, 0.2309, 0.7509], ["O", 0.2421, 0.1913, 0.8718], ["La", 0.3154, 0.2424, 0.4574], ["O", 0.0911, 0.8901, 0.7891], ["O", 0.0969, 0.875, 0.3703], ["O", 0.4903, 0.9573, 0.8474], ["O", 0.0529, 0.3312, 0.4709], ["La", 0.8968, 0.759, 0.7216], ["Ta", 0.5805, 0.3647, 0.7151], ["H", 0.811, 0.1621, 0.2005], ["H", 0.1292, 0.6694, 0.1937], ["H", 0.7013, 0.17, 0.2376], ["H", 0.6755, 0.6129, 0.2594], ["H", 0.4981, 0.0239, 0.8742], ["H", 0.793, 0.7198, 0.9078], ["H", 0.1891, 0.5813, 0.8816], ["H", 0.2969, 0.2037, 0.9039]]}, "structure_after_r2scan": {"lattice_angstrom": [[11.0, 0.0, 0.0], [-5.5, 9.526, 0.0], [0.0, 0.0, 24.702]], "sites_fractional": [["Mo", 0.1261, 0.6904, 0.0567], ["S", 0.7913, 0.3576, 0.9931], ["S", 0.7929, 0.3575, 0.1196], ["Mo", 0.2927, 0.024, 0.056], ["S", 0.9595, 0.6914, 0.9939], ["S", 0.9594, 0.69, 0.1204], ["Mo", 0.127, 0.191, 0.0555], ["S", 0.7923, 0.8599, 0.9952], ["S", 0.792, 0.8574, 0.1213], ["Mo", 0.2928, 0.5236, 0.0554], ["S", 0.9578, 0.1888, 0.9928], ["S", 0.9624, 0.1929, 0.1189], ["Mo", 0.4591, 0.8575, 0.0567], ["S", 0.1257, 0.5246, 0.9923], ["S", 0.1256, 0.5212, 0.1183], ["Mo", 0.4595, 0.3577, 0.0557], ["S", 0.1237, 0.0214, 0.9931], ["S", 0.1272, 0.0256, 0.1197], ["Mo", 0.6262, 0.6912, 0.0572], ["S", 0.2931, 0.3576, 0.9921], ["S", 0.2934, 0.3577, 0.1189], ["Mo", 0.7921, 0.0244, 0.0577], ["S", 0.4613, 0.6924, 0.9929], ["S", 0.4576, 0.6895, 0.1197], ["Mo", 0.6253, 0.191, 0.0567], ["S", 0.2927, 0.8568, 0.9932], ["S", 0.2925, 0.8579, 0.1198], ["Mo", 0.7926, 0.5242, 0.0567], ["S", 0.4594, 0.1904, 0.9928], ["S", 0.4585, 0.1914, 0.1195], ["Mo", 0.9586, 0.8573, 0.0575], ["S", 0.6274, 0.5262, 0.9932], ["S", 0.6251, 0.5231, 0.12], ["Mo", 0.9588, 0.3573, 0.0553], ["S", 0.6264, 0.0241, 0.9938], ["S", 0.6243, 0.0244, 0.1204], ["O", 0.7577, 0.6313, 0.2545], ["La", 0.6386, 0.8063, 0.8481], ["O", 0.7077, 0.0221, 0.7097], ["O", 0.4599, 0.3407, 0.2696], ["O", 0.0769, 0.6157, 0.4397], ["O", 0.9321, 0.6825, 0.6217], ["O", 0.2952, 0.7067, 0.6598], ["O", 0.7493, 0.4033, 0.6656], ["La", 0.5481, 0.011, 0.4005], ["O", 0.7316, 0.7565, 0.6524], ["La", 0.7687, 0.2119, 0.6459], ["Ta", 0.9874, 0.1616, 0.5215], ["Ta", 0.595, 0.0276, 0.7695], ["O", 0.8783, 0.0459, 0.4654], ["O", 0.1623, 0.8761, 0.6622], ["La", 0.8333, 0.4488, 0.3976], ["O", 0.801, 0.6369, 0.3763], ["O", 0.5233, 0.6161, 0.2698], ["O", 0.2028, 0.4028, 0.5669], ["O", 0.6347, 0.9544, 0.6012], ["O", 0.6367, 0.2604, 0.3435], ["O", 0.2401, 0.1908, 0.638], ["O", 0.1466, 0.1398, 0.5194], ["O", 0.9599, 0.2298, 0.7], ["Ta", 0.3813, 0.524, 0.5376], ["O", 0.5956, 0.1856, 0.2254], ["O", 0.6019, 0.8128, 0.3924], ["O", 0.3166, 0.6459, 0.5079], ["O", 0.69, 0.5427, 0.7434], ["O", 0.3368, 0.0569, 0.5674], ["La", 0.4089, 0.8712, 0.5646], ["La", 0.7919, 0.8029, 0.4329], ["O", 0.296, 0.5039, 0.7368], ["O", 0.229, 0.5618, 0.845], ["O", 0.5675, 0.2646, 0.4581], ["O", 0.4734, 0.1711, 0.6687], ["La", 0.2644, 0.7208, 0.7685], ["O", 0.507, 0.6707, 0.5848], ["O", 0.0858, 0.1486, 0.3871], ["O", 0.5736, 0.0329, 0.4997], ["O", 0.793, 0.2294, 0.439], ["Ta", 0.8998, 0.0618, 0.7461], ["O", 0.8169, 0.4471, 0.5061], ["O", 0.5197, 0.814, 0.7684], ["O", 0.1842, 0.309, 0.2647], ["La", 0.2547, 0.0613, 0.7247], ["O", 0.1557, 0.6433, 0.2241], ["O", 0.8293, 0.7746, 0.8912], ["O", 0.5158, 0.5881, 0.8177], ["La", 0.2627, 0.812, 0.2981], ["La", 0.3022, 0.3872, 0.8182], ["O", 0.8257, 0.1898, 0.2358], ["O", 0.0299, 0.4774, 0.6246], ["O", 0.0531, 0.6319, 0.7203], ["La", 0.722, 0.5232, 0.5869], ["O", 0.1624, 0.7407, 0.567], ["O", 0.962, 0.5729, 0.3133], ["O", 0.7696, 0.0609, 0.8088], ["O", 0.3046, 0.0008, 0.4459], ["Ta", 0.3645, 0.4474, 0.2945], ["La", 0.0435, 0.4249, 0.2723], ["O", 0.4047, 0.4867, 0.4658], ["O", 0.3295, 0.0613, 0.3056], ["La", 0.0505, 0.5039, 0.5278], ["Ta", 0.5132, 0.2065, 0.2855], ["Ta", 0.1513, 0.8206, 0.4298], ["O", 0.8245, 0.8673, 0.7824], ["Ta", 0.7146, 0.8403, 0.5906], ["O", 0.987, 0.9899, 0.7004], ["O", 0.523, 0.4225, 0.6533], ["O", 0.8692, 0.2376, 0.5515], ["O", 0.8054, 0.0801, 0.3536], ["O", 0.7383, 0.7451, 0.5302], ["O", 0.0636, 0.1516, 0.7923], ["La", 0.2754, 0.5665, 0.4089], ["O", 0.06, 0.8398, 0.2615], ["La", 0.084, 0.9197, 0.5744], ["O", 0.0142, 0.3744, 0.366], ["Ta", 0.409, 0.2281, 0.6064], ["La", 0.1124, 0.0612, 0.3048], ["O", 0.2736, 0.5656, 0.3108], ["O", 0.9035, 0.0047, 0.5775], ["O", 0.4182, 0.3045, 0.7544], ["La", 0.1694, 0.38, 0.6634], ["O", 0.4006, 0.9649, 0.7531], ["Ta", 0.9431, 0.1963, 0.4009], ["O", 0.6165, 0.2591, 0.5744], ["La", 0.5372, 0.6343, 0.7204], ["La", 0.6516, 0.8544, 0.3018], ["O", 0.4427, 0.3751, 0.5511], ["Ta", 0.9028, 0.713, 0.3054], ["La", 0.0371, 0.9646, 0.8501], ["O", 0.3603, 0.4012, 0.3658], ["O", 0.8774, 0.8765, 0.3239], ["O", 0.3099, 0.7959, 0.3921], ["O", 0.5071, 0.9488, 0.3069], ["Ta", 0.6833, 0.2349, 0.5053], ["Ta", 0.1129, 0.6747, 0.6463], ["O", 0.0188, 0.8286, 0.4769], ["O", 0.6435, 0.2213, 0.7529], ["O", 0.2594, 0.1754, 0.8723], ["La", 0.3368, 0.2365, 0.4549], ["O", 0.106, 0.8727, 0.789], ["O", 0.0887, 0.844, 0.3633], ["O", 0.5229, 0.9677, 0.8502], ["O", 0.0671, 0.3186, 0.4696], ["La", 0.9141, 0.7484, 0.7205], ["Ta", 0.5968, 0.3565, 0.7167], ["H", 0.8415, 0.1633, 0.2002], ["H", 0.0943, 0.6753, 0.2101], ["H", 0.7288, 0.1856, 0.2322], ["H", 0.6553, 0.6084, 0.2582], ["H", 0.5702, 0.043, 0.876], ["H", 0.8025, 0.6768, 0.8896], ["H", 0.1801, 0.5562, 0.878], ["H", 0.3371, 0.1737, 0.8896]]}, "definitions": "The barrier for holes is the channel's valence edge less the insulator's, and that for electrons is the insulator's conduction edge less the channel's. By our own rule, the glass's valence edge passes over one filled level for every 20 anions, which in oxides usually puts it 0.2 to 0.7 eV under the highest, and with nitrogen can put it further. Its conduction edge passes over up to as many empty levels that are spread over fewer than ten atoms.", "run_times": ["r²SCAN and HSE06 on the channel in our DFT code, 2 runs (3 to 12 atoms): 8 to 30 s each on 16 vCPUs (AMD EPYC, Intel Xeon).", "melt, quench and vibrations of the glass with PET-MAD, 6 runs (93 atoms): 707 to 1,874 s each on 4 vCPUs (AMD EPYC, Intel Xeon).", "r²SCAN relaxation of the glass in our DFT code, 6 runs (93 atoms): 169 to 746 s each on 16 vCPUs (AMD EPYC, Intel Xeon).", "levels of the glass in our DFT code, once with HSE06 and twice with dielectric-dependent PBE0, 6 runs (93 atoms): 213 to 417 s each on 16 vCPUs (AMD EPYC, Intel Xeon).", "melt and quench of the film with PET-MAD, 16 runs (116 atoms): 1,809 to 2,712 s each on 4 vCPUs (AMD EPYC).", "relaxation of the sheet on the film with PET-MAD and D3, 16 runs (152 atoms): 348 to 884 s each on 4 vCPUs (AMD EPYC).", "r²SCAN+rVV10 relaxation of the stack in our DFT code, 16 runs (152 atoms): 69 to 183 s each on 16 vCPUs (AMD EPYC, Intel Xeon)."]}